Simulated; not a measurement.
{"material": "amorphous Mg₀.₇Al₀.₃O₁.₁₅ on 4H-SiC", "family": "amorphous insulators on GaN and silicon carbide", "design": {"channel": "4H-SiC", "host": "Mg", "guest": "Al", "share": 0.3, "nitrogen": 0}, "what": "one periodic stack of partly crystallised Mg₀.₇Al₀.₃O₁.₁₅ and 4H-SiC(0001), with two interfaces", "formula": "Al16Mg38C120H24O74Si120", "method": "Quenched from the melt with the learned potential PET-MAD, and partly relaxed in r²SCAN with the channel's inner planes held. The barriers use this stack's line-up, HSE06 edges for the channel, and dielectric-dependent PBE0 edges for the vibrating glass. The channel is two mirrored halves, whose backs are capped with hydrogen and face each other across a gap.", "check_against_measurements": {"summary": "Barriers for holes were compared with 18 photoemission values from three groups, mostly of simple oxides on GaN. A change of insulator within one group's values was 0.63 eV off, against 1.03 eV for predicting no change, but among the metal oxides alone it was hardly better than predicting no change. Barriers for electrons failed the same check (1.6 eV off, no better than no change), and oxynitrides, the interface's own dipole and the other properties are unchecked.", "properties": {"barrier for holes": {"bar": "missed, with an error in a change of 0.63 eV, where 0.5 was allowed and predicting no change gives 1.03", "least_change_taken_as_resolved": "0.65 eV"}}, "failed": {"barrier for electrons": "an error in a change of 1.63 eV, against a bar of 0.50 and 1.60 for predicting no change"}}, "known_limit": "Against 12 measured cases on GaN and SiC, ten of this method's conduction edges were within about 0.8 eV, as often high as low. MgO's was about 3 eV too low, and that of an oxide of Al and Ti 1.5 eV too high. So a change in the barrier for electrons between insulators was no better than predicting none.", "caveats": ["By our own rule, a cell is partly crystallised if its cations' strongest Bragg peak is over half a perfect crystal's. Glassy ones have 0.15 to 0.4 of it, and some lie between.", "The hybrid's gaps of these glasses can miss those of real films by about 2 eV either way. Silica's is 9.9 eV against a measured 8.9 (Afanas'ev and Stesmans, 2000), and MgO's barriers on GaN are 2.3 eV for holes and 0.1 for electrons, against a measured 1.2 and 2.8 (Supardan and colleagues, 2019)."], "why_null": "On GaN, this method put the conduction edge about 3 eV too low for MgO, and 1.5 eV too high for an oxide of Al and Ti, so it gives no barrier for electrons for insulators like those.", "quench_ps": 14.1, "partly_crystallised": true, "strongest_bragg_peak_of_the_cations": 0.595, "barriers_ev": {"electrons": null, "holes": 2.626}, "r2scan_gap_at_one_k_point_ev": 2.904, "largest_force_left_ev_angstrom": 0.072, "structure_from_learned_potential": {"lattice_angstrom": [[9.228, 5.328, 0.0], [-9.228, 5.328, 0.0], [0.0, 0.0, 44.463]], "sites_fractional": [["Si", 0.0015, 0.5034, 0.6149], ["Si", 0.1688, 0.8362, 0.6161], ["Si", 0.0029, 0.0037, 0.617], ["Si", 0.1676, 0.3379, 0.6162], ["Si", 0.3345, 0.6708, 0.6162], ["Si", 0.3344, 0.1712, 0.6166], ["Si", 0.5046, 0.5063, 0.6166], ["Si", 0.6688, 0.8345, 0.6165], ["Si", 0.5025, 0.0046, 0.6165], ["Si", 0.6722, 0.3399, 0.6163], ["Si", 0.8353, 0.6708, 0.6162], ["Si", 0.8374, 0.1735, 0.616], ["C", 0.1686, 0.6701, 0.6019], ["C", 0.3349, 0.0037, 0.6026], ["C", 0.1677, 0.1706, 0.6025], ["C", 0.3361, 0.5038, 0.6028], ["C", 0.5024, 0.8366, 0.6027], ["C", 0.503, 0.3378, 0.603], ["C", 0.6694, 0.6699, 0.6019], ["C", 0.8351, 0.0033, 0.603], ["C", 0.6691, 0.1713, 0.6025], ["C", 0.8359, 0.5051, 0.6019], ["C", 0.0021, 0.8369, 0.6027], ["C", 0.0027, 0.3377, 0.6015], ["Si", 0.1671, 0.6673, 0.5594], ["Si", 0.3335, 0.0006, 0.5599], ["Si", 0.1666, 0.1672, 0.5598], ["Si", 0.3338, 0.5005, 0.5599], ["Si", 0.5004, 0.8339, 0.5599], ["Si", 0.5005, 0.334, 0.56], ["Si", 0.667, 0.6671, 0.5595], ["Si", 0.8335, 0.0004, 0.56], ["Si", 0.6669, 0.1674, 0.5598], ["Si", 0.8335, 0.5008, 0.5594], ["Si", 0.0003, 0.834, 0.5598], ["Si", 0.0004, 0.3338, 0.5593], ["C", 0.1667, 0.5, 0.5457], ["C", 0.3333, 0.8333, 0.5457], ["C", 0.1667, 1.0, 0.5457], ["C", 0.3333, 0.3333, 0.5457], ["C", 0.5, 0.6667, 0.5457], ["C", 0.5, 0.1667, 0.5457], ["C", 0.6667, 0.5, 0.5457], ["C", 0.8333, 0.8333, 0.5457], ["C", 0.6667, 1.0, 0.5457], ["C", 0.8333, 0.3333, 0.5457], ["C", 0.0, 0.6667, 0.5457], ["C", 0.0, 0.1667, 0.5457], ["Si", 0.1667, 0.5, 0.5031], ["Si", 0.3333, 0.8333, 0.5031], ["Si", 0.1667, 1.0, 0.5031], ["Si", 0.3333, 0.3333, 0.5031], ["Si", 0.5, 0.6667, 0.5031], ["Si", 0.5, 0.1667, 0.5031], ["Si", 0.6667, 0.5, 0.5031], ["Si", 0.8333, 0.8333, 0.5031], ["Si", 0.6667, 1.0, 0.5031], ["Si", 0.8333, 0.3333, 0.5031], ["Si", 0.0, 0.6667, 0.5031], ["Si", 0.0, 0.1667, 0.5031], ["C", 0.1667, 0.6667, 0.4889], ["C", 0.3333, 0.0, 0.4889], ["C", 0.1667, 0.1667, 0.4889], ["C", 0.3333, 0.5, 0.4889], ["C", 0.5, 0.8333, 0.4889], ["C", 0.5, 0.3333, 0.4889], ["C", 0.6667, 0.6667, 0.4889], ["C", 0.8333, 0.0, 0.4889], ["C", 0.6667, 0.1667, 0.4889], ["C", 0.8333, 0.5, 0.4889], ["C", 0.0, 0.8333, 0.4889], ["C", 0.0, 0.3333, 0.4889], ["Si", 0.1667, 0.6667, 0.4464], ["Si", 0.3333, 0.0, 0.4464], ["Si", 0.1667, 0.1667, 0.4464], ["Si", 0.3333, 0.5, 0.4464], ["Si", 0.5, 0.8333, 0.4464], ["Si", 0.5, 0.3333, 0.4464], ["Si", 0.6667, 0.6667, 0.4464], ["Si", 0.8333, 0.0, 0.4464], ["Si", 0.6667, 0.1667, 0.4464], ["Si", 0.8333, 0.5, 0.4464], ["Si", 0.0, 0.8333, 0.4464], ["Si", 0.0, 0.3333, 0.4464], ["C", 1.0, 0.5, 0.4324], ["C", 0.1667, 0.8333, 0.4324], ["C", 0.0, 0.0, 0.4324], ["C", 0.1667, 0.3333, 0.4324], ["C", 0.3333, 0.6667, 0.4324], ["C", 0.3333, 0.1667, 0.4324], ["C", 0.5, 0.5, 0.4324], ["C", 0.6667, 0.8333, 0.4324], ["C", 0.5, 1.0, 0.4324], ["C", 0.6667, 0.3333, 0.4324], ["C", 0.8333, 0.6667, 0.4324], ["C", 0.8333, 0.1667, 0.4324], ["Si", 1.0, 0.5, 0.3898], ["Si", 0.1667, 0.8333, 0.3898], ["Si", 0.0, 0.0, 0.3898], ["Si", 0.1667, 0.3333, 0.3898], ["Si", 0.3333, 0.6667, 0.3898], ["Si", 0.3333, 0.1667, 0.3898], ["Si", 0.5, 0.5, 0.3898], ["Si", 0.6667, 0.8333, 0.3898], ["Si", 0.5, 1.0, 0.3898], ["Si", 0.6667, 0.3333, 0.3898], ["Si", 0.8333, 0.6667, 0.3898], ["Si", 0.8333, 0.1667, 0.3898], ["C", 0.1667, 0.6667, 0.3756], ["C", 0.3333, 0.0, 0.3756], ["C", 0.1667, 0.1667, 0.3756], ["C", 0.3333, 0.5, 0.3756], ["C", 0.5, 0.8333, 0.3756], ["C", 0.5, 0.3333, 0.3756], ["C", 0.6667, 0.6667, 0.3756], ["C", 0.8333, 0.0, 0.3756], ["C", 0.6667, 0.1667, 0.3756], ["C", 0.8333, 0.5, 0.3756], ["C", 0.0, 0.8333, 0.3756], ["C", 0.0, 0.3333, 0.3756], ["H", 0.1667, 0.6667, 0.3516], ["H", 0.3333, 0.0, 0.3516], ["H", 0.1667, 0.1667, 0.3516], ["H", 0.3333, 0.5, 0.3516], ["H", 0.5, 0.8333, 0.3516], ["H", 0.5, 0.3333, 0.3516], ["H", 0.6667, 0.6667, 0.3516], ["H", 0.8333, 0.0, 0.3516], ["H", 0.6667, 0.1667, 0.3516], ["H", 0.8333, 0.5, 0.3516], ["H", 0.0, 0.8333, 0.3516], ["H", 0.0, 0.3333, 0.3516], ["Si", 0.0045, 0.5038, 0.9985], ["Si", 0.171, 0.8391, 0.0], ["Si", 0.9928, 0.9995, 0.0007], ["Si", 0.1665, 0.3349, 0.0007], ["Si", 0.3348, 0.6677, 0.9987], ["Si", 0.3312, 0.1706, 0.9999], ["Si", 0.4969, 0.4985, 0.9993], ["Si", 0.6685, 0.8312, 0.9981], ["Si", 0.5012, 0.9989, 0.0014], ["Si", 0.6637, 0.3348, 0.0013], ["Si", 0.834, 0.6632, 0.0002], ["Si", 0.8287, 0.1669, 0.9993], ["C", 0.1695, 0.6704, 0.0134], ["C", 0.3345, 0.0042, 0.014], ["C", 0.1624, 0.1659, 0.0142], ["C", 0.3328, 0.5014, 0.0138], ["C", 0.5016, 0.8303, 0.0135], ["C", 0.4966, 0.3347, 0.0147], ["C", 0.6666, 0.6644, 0.0131], ["C", 0.8286, 0.9996, 0.0139], ["C", 0.6658, 0.1681, 0.0148], ["C", 0.8365, 0.5002, 0.0139], ["C", 0.9999, 0.8341, 0.0134], ["C", 0.9991, 0.3345, 0.0131], ["Si", 0.1674, 0.6674, 0.0563], ["Si", 0.3335, 0.001, 0.0567], ["Si", 0.1658, 0.1665, 0.0568], ["Si", 0.3335, 0.5005, 0.0565], ["Si", 0.5005, 0.8322, 0.0563], ["Si", 0.4991, 0.3335, 0.0568], ["Si", 0.6664, 0.6661, 0.0562], ["Si", 0.832, 0.9998, 0.0565], ["Si", 0.6668, 0.1669, 0.0569], ["Si", 0.8344, 0.5002, 0.0566], ["Si", 0.0, 0.8334, 0.0565], ["Si", 0.9997, 0.3336, 0.0562], ["C", 0.1667, 0.5, 0.0707], ["C", 0.3333, 0.8333, 0.0707], ["C", 0.1667, 1.0, 0.0707], ["C", 0.3333, 0.3333, 0.0707], ["C", 0.5, 0.6667, 0.0707], ["C", 0.5, 0.1667, 0.0707], ["C", 0.6667, 0.5, 0.0707], ["C", 0.8333, 0.8333, 0.0707], ["C", 0.6667, 1.0, 0.0707], ["C", 0.8333, 0.3333, 0.0707], ["C", 0.0, 0.6667, 0.0707], ["C", 0.0, 0.1667, 0.0707], ["Si", 0.1667, 0.5, 0.1133], ["Si", 0.3333, 0.8333, 0.1133], ["Si", 0.1667, 1.0, 0.1133], ["Si", 0.3333, 0.3333, 0.1133], ["Si", 0.5, 0.6667, 0.1133], ["Si", 0.5, 0.1667, 0.1133], ["Si", 0.6667, 0.5, 0.1133], ["Si", 0.8333, 0.8333, 0.1133], ["Si", 0.6667, 1.0, 0.1133], ["Si", 0.8333, 0.3333, 0.1133], ["Si", 0.0, 0.6667, 0.1133], ["Si", 0.0, 0.1667, 0.1133], ["C", 0.1667, 0.6667, 0.1274], ["C", 0.3333, 0.0, 0.1274], ["C", 0.1667, 0.1667, 0.1274], ["C", 0.3333, 0.5, 0.1274], ["C", 0.5, 0.8333, 0.1274], ["C", 0.5, 0.3333, 0.1274], ["C", 0.6667, 0.6667, 0.1274], ["C", 0.8333, 0.0, 0.1274], ["C", 0.6667, 0.1667, 0.1274], ["C", 0.8333, 0.5, 0.1274], ["C", 0.0, 0.8333, 0.1274], ["C", 0.0, 0.3333, 0.1274], ["Si", 0.1667, 0.6667, 0.1699], ["Si", 0.3333, 0.0, 0.1699], ["Si", 0.1667, 0.1667, 0.1699], ["Si", 0.3333, 0.5, 0.1699], ["Si", 0.5, 0.8333, 0.1699], ["Si", 0.5, 0.3333, 0.1699], ["Si", 0.6667, 0.6667, 0.1699], ["Si", 0.8333, 0.0, 0.1699], ["Si", 0.6667, 0.1667, 0.1699], ["Si", 0.8333, 0.5, 0.1699], ["Si", 0.0, 0.8333, 0.1699], ["Si", 0.0, 0.3333, 0.1699], ["C", 1.0, 0.5, 0.1839], ["C", 0.1667, 0.8333, 0.1839], ["C", 0.0, 0.0, 0.1839], ["C", 0.1667, 0.3333, 0.1839], ["C", 0.3333, 0.6667, 0.1839], ["C", 0.3333, 0.1667, 0.1839], ["C", 0.5, 0.5, 0.1839], ["C", 0.6667, 0.8333, 0.1839], ["C", 0.5, 1.0, 0.1839], ["C", 0.6667, 0.3333, 0.1839], ["C", 0.8333, 0.6667, 0.1839], ["C", 0.8333, 0.1667, 0.1839], ["Si", 1.0, 0.5, 0.2265], ["Si", 0.1667, 0.8333, 0.2265], ["Si", 0.0, 0.0, 0.2265], ["Si", 0.1667, 0.3333, 0.2265], ["Si", 0.3333, 0.6667, 0.2265], ["Si", 0.3333, 0.1667, 0.2265], ["Si", 0.5, 0.5, 0.2265], ["Si", 0.6667, 0.8333, 0.2265], ["Si", 0.5, 1.0, 0.2265], ["Si", 0.6667, 0.3333, 0.2265], ["Si", 0.8333, 0.6667, 0.2265], ["Si", 0.8333, 0.1667, 0.2265], ["C", 0.1667, 0.6667, 0.2407], ["C", 0.3333, 0.0, 0.2407], ["C", 0.1667, 0.1667, 0.2407], ["C", 0.3333, 0.5, 0.2407], ["C", 0.5, 0.8333, 0.2407], ["C", 0.5, 0.3333, 0.2407], ["C", 0.6667, 0.6667, 0.2407], ["C", 0.8333, 0.0, 0.2407], ["C", 0.6667, 0.1667, 0.2407], ["C", 0.8333, 0.5, 0.2407], ["C", 0.0, 0.8333, 0.2407], ["C", 0.0, 0.3333, 0.2407], ["H", 0.1667, 0.6667, 0.2648], ["H", 0.3333, 0.0, 0.2648], ["H", 0.1667, 0.1667, 0.2648], ["H", 0.3333, 0.5, 0.2648], ["H", 0.5, 0.8333, 0.2648], ["H", 0.5, 0.3333, 0.2648], ["H", 0.6667, 0.6667, 0.2648], ["H", 0.8333, 0.0, 0.2648], ["H", 0.6667, 0.1667, 0.2648], ["H", 0.8333, 0.5, 0.2648], ["H", 0.0, 0.8333, 0.2648], ["H", 0.0, 0.3333, 0.2648], ["O", 0.8218, 0.8354, 0.7037], ["O", 0.1575, 0.9717, 0.8558], ["O", 0.6951, 0.3201, 0.9101], ["Mg", 0.1524, 0.321, 0.8892], ["O", 0.4911, 0.1801, 0.7007], ["O", 0.9965, 0.3735, 0.797], ["O", 0.1777, 0.0354, 0.7072], ["O", 0.1905, 0.6698, 0.7605], ["O", 0.032, 0.8882, 0.774], ["Mg", 0.3077, 0.6821, 0.8768], ["O", 0.5099, 0.7789, 0.8916], ["O", 0.1726, 0.3406, 0.963], ["Al", 0.3354, 0.0671, 0.8437], ["Mg", 0.5062, 0.844, 0.681], ["Mg", 0.5037, 0.6627, 0.9312], ["Mg", 0.2586, 0.5929, 0.7933], ["Mg", 0.3478, 0.3151, 0.7859], ["O", 0.1625, 0.3438, 0.6535], ["Mg", 0.825, 0.1621, 0.7259], ["Mg", 0.6471, 0.1711, 0.945], ["O", 0.0083, 0.6584, 0.6968], ["Al", 0.2198, 0.0178, 0.7822], ["O", 0.1391, 0.161, 0.9138], ["O", 0.0278, 0.523, 0.9615], ["O", 0.4404, 0.7454, 0.8132], ["O", 0.5496, 0.8586, 0.7548], ["O", 0.8459, 0.0141, 0.7519], ["Mg", 0.8391, 0.0093, 0.6769], ["Mg", 0.9937, 0.1694, 0.7836], ["Mg", 0.5117, 0.3498, 0.6777], ["O", 0.156, 0.5121, 0.6973], ["O", 0.3682, 0.5004, 0.7797], ["O", 0.5636, 0.0596, 0.8074], ["O", 0.6807, 0.816, 0.9609], ["Mg", 0.1356, 0.7787, 0.8422], ["Al", 0.8232, 0.7948, 0.9401], ["O", 0.8483, 0.1875, 0.6528], ["Al", 0.1654, 0.5151, 0.9355], ["O", 0.891, 0.5294, 0.7586], ["O", 0.4508, 0.3326, 0.9133], ["Al", 0.8628, 0.0861, 0.8503], ["O", 0.1909, 0.6772, 0.9133], ["O", 0.6956, 0.5234, 0.6993], ["Mg", 0.0188, 0.0015, 0.7381], ["O", 0.335, 0.6662, 0.9609], ["Al", 0.0064, 0.3443, 0.6785], ["Mg", 0.3512, 0.8601, 0.9385], ["O", 0.6985, 0.365, 0.8034], ["Mg", 0.7118, 0.5251, 0.7443], ["O", 0.5039, 0.0073, 0.6533], ["Al", 0.3684, 0.1907, 0.7267], ["O", 0.1691, 0.8301, 0.6535], ["O", 0.9906, 0.8428, 0.9192], ["Mg", 0.045, 0.5505, 0.7294], ["Mg", 0.6583, 0.1717, 0.6801], ["O", 0.3324, 0.1761, 0.6533], ["Mg", 0.8853, 0.8379, 0.8116], ["O", 0.4633, 0.0468, 0.9124], ["Mg", 0.0482, 0.714, 0.7803], ["Mg", 0.0306, 0.6911, 0.9375], ["O", 0.6709, 0.8243, 0.6537], ["Mg", 0.0062, 0.8398, 0.6818], ["Mg", 0.6906, 0.0145, 0.7812], ["O", 0.6899, 0.6763, 0.8305], ["O", 0.3502, 0.3447, 0.7058], ["Al", 0.8402, 0.3747, 0.7806], ["O", 0.8309, 0.6689, 0.6538], ["O", 0.7299, 0.1215, 0.8657], ["Mg", 0.8511, 0.3184, 0.8902], ["Al", 0.6783, 0.6753, 0.6803], ["O", 0.8506, 0.0293, 0.8123], ["Al", 0.4158, 0.8904, 0.8163], ["O", 0.4969, 0.341, 0.754], ["O", 0.0189, 0.354, 0.9141], ["O", 0.4952, 0.2038, 0.86], ["O", 0.182, 0.8542, 0.9625], ["Mg", 0.9929, 0.1857, 0.9416], ["Mg", 0.3352, 0.5094, 0.6802], ["O", 0.9762, 0.9947, 0.9633], ["O", 0.6553, 0.3371, 0.9655], ["Mg", 0.5403, 0.1949, 0.7776], ["O", 0.0047, 0.0028, 0.6541], ["Al", 0.0155, 0.4185, 0.8365], ["O", 0.1663, 0.1627, 0.7685], ["O", 0.3451, 0.1557, 0.8089], ["O", 0.5299, 0.6748, 0.7036], ["O", 0.6887, 0.6682, 0.9138], ["O", 0.3023, 0.481, 0.9151], ["Mg", 0.6755, 0.752, 0.8735], ["Al", 0.3253, 0.3363, 0.9389], ["Mg", 0.3622, 0.8506, 0.7432], ["O", 0.1691, 0.5895, 0.8419], ["O", 0.5136, 0.5183, 0.6541], ["O", 0.6858, 0.3535, 0.6537], ["O", 0.506, 0.9926, 0.9654], ["Al", 0.8418, 0.5048, 0.6796], ["O", 0.8596, 0.4128, 0.8515], ["Al", 0.5113, 0.2223, 0.899], ["O", 0.3277, 0.6725, 0.6534], ["Mg", 0.6658, 0.2272, 0.8374], ["Mg", 0.5554, 0.6673, 0.7961], ["O", 0.8575, 0.9455, 0.8709], ["Mg", 0.0388, 0.9792, 0.8864], ["Mg", 0.5405, 0.972, 0.8816], ["O", 0.4838, 0.4893, 0.9618], ["O", 0.3674, 0.905, 0.8541], ["O", 0.9986, 0.5023, 0.6522], ["Mg", 0.1682, 0.184, 0.6809], ["O", 0.8216, 0.1661, 0.9624], ["O", 0.6791, 0.0073, 0.7008], ["Mg", 0.1506, 0.0124, 0.9428], ["O", 0.0254, 0.2677, 0.853], ["O", 0.6599, 0.6743, 0.7567], ["Al", 0.6827, 0.8337, 0.7336], ["O", 0.9966, 0.1931, 0.7005], ["Mg", 0.6448, 0.4686, 0.9346], ["Al", 0.1784, 0.6807, 0.678], ["Mg", 0.7745, 0.5373, 0.8309], ["O", 0.9573, 0.6968, 0.8202], ["O", 0.2497, 0.8771, 0.803], ["O", 0.8389, 0.6594, 0.9625], ["O", 0.8571, 0.3541, 0.6996], ["O", 0.3235, 0.826, 0.6998], ["O", 0.3553, 0.049, 0.7539], ["Mg", 0.3344, 0.005, 0.6794], ["O", 0.7477, 0.2101, 0.7616], ["Mg", 0.4546, 0.5147, 0.7382], ["O", 0.3134, 0.1804, 0.9631]]}, "structure_after_r2scan": {"lattice_angstrom": [[9.228, 5.328, 0.0], [-9.228, 5.328, 0.0], [0.0, 0.0, 44.463]], "sites_fractional": [["Si", 0.0, 0.5, 0.615], ["Si", 0.1672, 0.8326, 0.6162], ["Si", 0.0014, 0.0002, 0.6171], ["Si", 0.1659, 0.3341, 0.6163], ["Si", 0.333, 0.6671, 0.6163], ["Si", 0.3327, 0.1676, 0.6167], ["Si", 0.503, 0.5026, 0.6167], ["Si", 0.6671, 0.8307, 0.6166], ["Si", 0.5009, 0.0009, 0.6165], ["Si", 0.6704, 0.3361, 0.6164], ["Si", 0.8335, 0.667, 0.6162], ["Si", 0.836, 0.1702, 0.616], ["C", 0.1672, 0.6669, 0.6019], ["C", 0.3334, 0.0004, 0.6026], ["C", 0.1663, 0.1675, 0.6025], ["C", 0.3347, 0.5005, 0.6029], ["C", 0.501, 0.8333, 0.6028], ["C", 0.5016, 0.3346, 0.603], ["C", 0.668, 0.6666, 0.6019], ["C", 0.8337, 0.0002, 0.6031], ["C", 0.6678, 0.1681, 0.6025], ["C", 0.8345, 0.5018, 0.6019], ["C", 0.0007, 0.8335, 0.6027], ["C", 0.0015, 0.3348, 0.6015], ["Si", 0.1668, 0.6668, 0.5596], ["Si", 0.3332, 0.0001, 0.56], ["Si", 0.1663, 0.1667, 0.56], ["Si", 0.3336, 0.5, 0.56], ["Si", 0.5002, 0.8333, 0.56], ["Si", 0.5003, 0.3335, 0.5601], ["Si", 0.6669, 0.6665, 0.5597], ["Si", 0.8333, 0.9999, 0.5602], ["Si", 0.6667, 0.1669, 0.5599], ["Si", 0.8333, 0.5003, 0.5596], ["Si", 0.0, 0.8334, 0.56], ["Si", 0.0003, 0.3334, 0.5594], ["C", 0.1667, 0.5, 0.5457], ["C", 0.3333, 0.8333, 0.5457], ["C", 0.1667, 1.0, 0.5457], ["C", 0.3333, 0.3333, 0.5457], ["C", 0.5, 0.6667, 0.5457], ["C", 0.5, 0.1667, 0.5457], ["C", 0.6667, 0.5, 0.5457], ["C", 0.8333, 0.8333, 0.5457], ["C", 0.6667, 1.0, 0.5457], ["C", 0.8333, 0.3333, 0.5457], ["C", 0.0, 0.6667, 0.5457], ["C", 0.0, 0.1667, 0.5457], ["Si", 0.1667, 0.5, 0.5031], ["Si", 0.3333, 0.8333, 0.5031], ["Si", 0.1667, 1.0, 0.5031], ["Si", 0.3333, 0.3333, 0.5031], ["Si", 0.5, 0.6667, 0.5031], ["Si", 0.5, 0.1667, 0.5031], ["Si", 0.6667, 0.5, 0.5031], ["Si", 0.8333, 0.8333, 0.5031], ["Si", 0.6667, 1.0, 0.5031], ["Si", 0.8333, 0.3333, 0.5031], ["Si", 0.0, 0.6667, 0.5031], ["Si", 0.0, 0.1667, 0.5031], ["C", 0.1667, 0.6667, 0.4889], ["C", 0.3333, 0.0, 0.4889], ["C", 0.1667, 0.1667, 0.4889], ["C", 0.3333, 0.5, 0.4889], ["C", 0.5, 0.8333, 0.4889], ["C", 0.5, 0.3333, 0.4889], ["C", 0.6667, 0.6667, 0.4889], ["C", 0.8333, 0.0, 0.4889], ["C", 0.6667, 0.1667, 0.4889], ["C", 0.8333, 0.5, 0.4889], ["C", 0.0, 0.8333, 0.4889], ["C", 0.0, 0.3333, 0.4889], ["Si", 0.1667, 0.6667, 0.4464], ["Si", 0.3333, 0.0, 0.4464], ["Si", 0.1667, 0.1667, 0.4464], ["Si", 0.3333, 0.5, 0.4464], ["Si", 0.5, 0.8333, 0.4464], ["Si", 0.5, 0.3333, 0.4464], ["Si", 0.6667, 0.6667, 0.4464], ["Si", 0.8333, 0.0, 0.4464], ["Si", 0.6667, 0.1667, 0.4464], ["Si", 0.8333, 0.5, 0.4464], ["Si", 0.0, 0.8333, 0.4464], ["Si", 0.0, 0.3333, 0.4464], ["C", 1.0, 0.5, 0.4324], ["C", 0.1667, 0.8333, 0.4324], ["C", 0.0, 0.0, 0.4324], ["C", 0.1667, 0.3333, 0.4324], ["C", 0.3333, 0.6667, 0.4324], ["C", 0.3333, 0.1667, 0.4324], ["C", 0.5, 0.5, 0.4324], ["C", 0.6667, 0.8333, 0.4324], ["C", 0.5, 1.0, 0.4324], ["C", 0.6667, 0.3333, 0.4324], ["C", 0.8333, 0.6667, 0.4324], ["C", 0.8333, 0.1667, 0.4324], ["Si", 1.0, 0.5, 0.3898], ["Si", 0.1667, 0.8333, 0.3898], ["Si", 0.0, 0.0, 0.3898], ["Si", 0.1667, 0.3333, 0.3898], ["Si", 0.3333, 0.6667, 0.3898], ["Si", 0.3333, 0.1667, 0.3898], ["Si", 0.5, 0.5, 0.3898], ["Si", 0.6667, 0.8333, 0.3898], ["Si", 0.5, 1.0, 0.3898], ["Si", 0.6667, 0.3333, 0.3898], ["Si", 0.8333, 0.6667, 0.3898], ["Si", 0.8333, 0.1667, 0.3898], ["C", 0.1667, 0.6667, 0.3756], ["C", 0.3333, 0.0, 0.3756], ["C", 0.1667, 0.1667, 0.3756], ["C", 0.3333, 0.5, 0.3756], ["C", 0.5, 0.8333, 0.3756], ["C", 0.5, 0.3333, 0.3756], ["C", 0.6667, 0.6667, 0.3756], ["C", 0.8333, 0.0, 0.3756], ["C", 0.6667, 0.1667, 0.3756], ["C", 0.8333, 0.5, 0.3756], ["C", 0.0, 0.8333, 0.3756], ["C", 0.0, 0.3333, 0.3756], ["H", 0.1667, 0.6667, 0.3516], ["H", 0.3333, 0.0, 0.3516], ["H", 0.1667, 0.1667, 0.3516], ["H", 0.3333, 0.5, 0.3516], ["H", 0.5, 0.8333, 0.3516], ["H", 0.5, 0.3333, 0.3516], ["H", 0.6667, 0.6667, 0.3516], ["H", 0.8333, 0.0, 0.3516], ["H", 0.6667, 0.1667, 0.3516], ["H", 0.8333, 0.5, 0.3516], ["H", 0.0, 0.8333, 0.3516], ["H", 0.0, 0.3333, 0.3516], ["Si", 0.0033, 0.5011, 0.9988], ["Si", 0.1696, 0.8363, 0.0002], ["Si", 0.9925, 0.9974, 0.0008], ["Si", 0.1656, 0.3326, 0.0008], ["Si", 0.3339, 0.6654, 0.9988], ["Si", 0.33, 0.1679, 0.0001], ["Si", 0.4959, 0.4958, 0.9993], ["Si", 0.6679, 0.829, 0.998], ["Si", 0.5001, 0.9969, 0.0013], ["Si", 0.6631, 0.3326, 0.0013], ["Si", 0.833, 0.6612, 0.0004], ["Si", 0.8279, 0.1645, 0.9996], ["C", 0.1687, 0.6682, 0.0135], ["C", 0.3337, 0.0019, 0.0141], ["C", 0.1619, 0.1643, 0.0144], ["C", 0.3321, 0.4993, 0.0138], ["C", 0.501, 0.8288, 0.0134], ["C", 0.4961, 0.3324, 0.0147], ["C", 0.6654, 0.6623, 0.0132], ["C", 0.8281, 0.9976, 0.014], ["C", 0.6649, 0.166, 0.0148], ["C", 0.8354, 0.498, 0.014], ["C", 0.9991, 0.8321, 0.0136], ["C", 0.9983, 0.3322, 0.0132], ["Si", 0.1673, 0.667, 0.0562], ["Si", 0.3334, 0.0007, 0.0566], ["Si", 0.1656, 0.1662, 0.0567], ["Si", 0.3334, 0.5002, 0.0564], ["Si", 0.5004, 0.8319, 0.0562], ["Si", 0.4989, 0.3331, 0.0567], ["Si", 0.666, 0.6657, 0.0561], ["Si", 0.8318, 0.9994, 0.0564], ["Si", 0.6666, 0.1665, 0.0568], ["Si", 0.8342, 0.4998, 0.0565], ["Si", 0.9999, 0.8331, 0.0564], ["Si", 0.9995, 0.3332, 0.0562], ["C", 0.1667, 0.5, 0.0707], ["C", 0.3333, 0.8333, 0.0707], ["C", 0.1667, 1.0, 0.0707], ["C", 0.3333, 0.3333, 0.0707], ["C", 0.5, 0.6667, 0.0707], ["C", 0.5, 0.1667, 0.0707], ["C", 0.6667, 0.5, 0.0707], ["C", 0.8333, 0.8333, 0.0707], ["C", 0.6667, 1.0, 0.0707], ["C", 0.8333, 0.3333, 0.0707], ["C", 0.0, 0.6667, 0.0707], ["C", 0.0, 0.1667, 0.0707], ["Si", 0.1667, 0.5, 0.1133], ["Si", 0.3333, 0.8333, 0.1133], ["Si", 0.1667, 1.0, 0.1133], ["Si", 0.3333, 0.3333, 0.1133], ["Si", 0.5, 0.6667, 0.1133], ["Si", 0.5, 0.1667, 0.1133], ["Si", 0.6667, 0.5, 0.1133], ["Si", 0.8333, 0.8333, 0.1133], ["Si", 0.6667, 1.0, 0.1133], ["Si", 0.8333, 0.3333, 0.1133], ["Si", 0.0, 0.6667, 0.1133], ["Si", 0.0, 0.1667, 0.1133], ["C", 0.1667, 0.6667, 0.1274], ["C", 0.3333, 0.0, 0.1274], ["C", 0.1667, 0.1667, 0.1274], ["C", 0.3333, 0.5, 0.1274], ["C", 0.5, 0.8333, 0.1274], ["C", 0.5, 0.3333, 0.1274], ["C", 0.6667, 0.6667, 0.1274], ["C", 0.8333, 0.0, 0.1274], ["C", 0.6667, 0.1667, 0.1274], ["C", 0.8333, 0.5, 0.1274], ["C", 0.0, 0.8333, 0.1274], ["C", 0.0, 0.3333, 0.1274], ["Si", 0.1667, 0.6667, 0.1699], ["Si", 0.3333, 0.0, 0.1699], ["Si", 0.1667, 0.1667, 0.1699], ["Si", 0.3333, 0.5, 0.1699], ["Si", 0.5, 0.8333, 0.1699], ["Si", 0.5, 0.3333, 0.1699], ["Si", 0.6667, 0.6667, 0.1699], ["Si", 0.8333, 0.0, 0.1699], ["Si", 0.6667, 0.1667, 0.1699], ["Si", 0.8333, 0.5, 0.1699], ["Si", 0.0, 0.8333, 0.1699], ["Si", 0.0, 0.3333, 0.1699], ["C", 1.0, 0.5, 0.1839], ["C", 0.1667, 0.8333, 0.1839], ["C", 0.0, 0.0, 0.1839], ["C", 0.1667, 0.3333, 0.1839], ["C", 0.3333, 0.6667, 0.1839], ["C", 0.3333, 0.1667, 0.1839], ["C", 0.5, 0.5, 0.1839], ["C", 0.6667, 0.8333, 0.1839], ["C", 0.5, 1.0, 0.1839], ["C", 0.6667, 0.3333, 0.1839], ["C", 0.8333, 0.6667, 0.1839], ["C", 0.8333, 0.1667, 0.1839], ["Si", 1.0, 0.5, 0.2265], ["Si", 0.1667, 0.8333, 0.2265], ["Si", 0.0, 0.0, 0.2265], ["Si", 0.1667, 0.3333, 0.2265], ["Si", 0.3333, 0.6667, 0.2265], ["Si", 0.3333, 0.1667, 0.2265], ["Si", 0.5, 0.5, 0.2265], ["Si", 0.6667, 0.8333, 0.2265], ["Si", 0.5, 1.0, 0.2265], ["Si", 0.6667, 0.3333, 0.2265], ["Si", 0.8333, 0.6667, 0.2265], ["Si", 0.8333, 0.1667, 0.2265], ["C", 0.1667, 0.6667, 0.2407], ["C", 0.3333, 0.0, 0.2407], ["C", 0.1667, 0.1667, 0.2407], ["C", 0.3333, 0.5, 0.2407], ["C", 0.5, 0.8333, 0.2407], ["C", 0.5, 0.3333, 0.2407], ["C", 0.6667, 0.6667, 0.2407], ["C", 0.8333, 0.0, 0.2407], ["C", 0.6667, 0.1667, 0.2407], ["C", 0.8333, 0.5, 0.2407], ["C", 0.0, 0.8333, 0.2407], ["C", 0.0, 0.3333, 0.2407], ["H", 0.1667, 0.6667, 0.2648], ["H", 0.3333, 0.0, 0.2648], ["H", 0.1667, 0.1667, 0.2648], ["H", 0.3333, 0.5, 0.2648], ["H", 0.5, 0.8333, 0.2648], ["H", 0.5, 0.3333, 0.2648], ["H", 0.6667, 0.6667, 0.2648], ["H", 0.8333, 0.0, 0.2648], ["H", 0.6667, 0.1667, 0.2648], ["H", 0.8333, 0.5, 0.2648], ["H", 0.0, 0.8333, 0.2648], ["H", 0.0, 0.3333, 0.2648], ["O", 0.8178, 0.8254, 0.7036], ["O", 0.1498, 0.9544, 0.8555], ["O", 0.6889, 0.3081, 0.9098], ["Mg", 0.1472, 0.3118, 0.8894], ["O", 0.4873, 0.1704, 0.7006], ["O", 0.9872, 0.3545, 0.7973], ["O", 0.1745, 0.0271, 0.7072], ["O", 0.185, 0.6518, 0.7601], ["O", 0.0258, 0.8703, 0.7741], ["Mg", 0.302, 0.6691, 0.8774], ["O", 0.5044, 0.7656, 0.892], ["O", 0.1698, 0.3363, 0.9631], ["Al", 0.3289, 0.0503, 0.8439], ["Mg", 0.504, 0.837, 0.6807], ["Mg", 0.5002, 0.6541, 0.9316], ["Mg", 0.2553, 0.5778, 0.7929], ["Mg", 0.3409, 0.2965, 0.7858], ["O", 0.1596, 0.3372, 0.6536], ["Mg", 0.8207, 0.1479, 0.7262], ["Mg", 0.6471, 0.1675, 0.9453], ["O", 0.0051, 0.6507, 0.697], ["Al", 0.2136, 0.9998, 0.7822], ["O", 0.1354, 0.1527, 0.9139], ["O", 0.0262, 0.5175, 0.9619], ["O", 0.4357, 0.7284, 0.8135], ["O", 0.5436, 0.8429, 0.7544], ["O", 0.8392, 0.9976, 0.752], ["Mg", 0.8357, 0.0016, 0.6767], ["Mg", 0.9864, 0.1509, 0.7842], ["Mg", 0.5075, 0.3409, 0.6778], ["O", 0.1526, 0.5032, 0.6971], ["O", 0.3628, 0.4827, 0.7804], ["O", 0.5568, 0.0424, 0.8075], ["O", 0.6799, 0.812, 0.9608], ["Mg", 0.1297, 0.7615, 0.842], ["Al", 0.8188, 0.7856, 0.94], ["O", 0.8472, 0.1832, 0.6527], ["Al", 0.1609, 0.5065, 0.9357], ["O", 0.8846, 0.5128, 0.7586], ["O", 0.4463, 0.3224, 0.9134], ["Al", 0.8557, 0.0698, 0.8507], ["O", 0.1864, 0.6683, 0.9137], ["O", 0.6921, 0.5141, 0.6992], ["Mg", 0.0128, 0.9853, 0.7384], ["O", 0.3335, 0.6617, 0.9611], ["Al", 0.0025, 0.3358, 0.6784], ["Mg", 0.3478, 0.8523, 0.939], ["O", 0.6906, 0.3475, 0.8032], ["Mg", 0.7057, 0.5082, 0.7442], ["O", 0.5013, 0.0015, 0.6532], ["Al", 0.3622, 0.1756, 0.7266], ["O", 0.1659, 0.8239, 0.6535], ["O", 0.9866, 0.8344, 0.9194], ["Mg", 0.0381, 0.5362, 0.729], ["Mg", 0.6563, 0.1648, 0.68], ["O", 0.3299, 0.1701, 0.6533], ["Mg", 0.8803, 0.8191, 0.8116], ["O", 0.4547, 0.0341, 0.912], ["Mg", 0.0434, 0.6965, 0.7803], ["Mg", 0.0278, 0.6838, 0.9379], ["O", 0.6681, 0.818, 0.6537], ["Mg", 0.003, 0.8319, 0.6813], ["Mg", 0.6832, 0.9975, 0.781], ["O", 0.6847, 0.6586, 0.831], ["O", 0.346, 0.3358, 0.7057], ["Al", 0.833, 0.358, 0.7806], ["O", 0.8281, 0.6624, 0.6539], ["O", 0.7235, 0.1063, 0.866], ["Mg", 0.8451, 0.3051, 0.8901], ["Al", 0.6756, 0.6662, 0.6801], ["O", 0.844, 0.011, 0.8129], ["Al", 0.4096, 0.8727, 0.8163], ["O", 0.4893, 0.3243, 0.7538], ["O", 0.0143, 0.3455, 0.9143], ["O", 0.4882, 0.1899, 0.8598], ["O", 0.1787, 0.8484, 0.9628], ["Mg", 0.9901, 0.1784, 0.942], ["Mg", 0.3326, 0.5016, 0.68], ["O", 0.9765, 0.9919, 0.9636], ["O", 0.6545, 0.3328, 0.9655], ["Mg", 0.5338, 0.1773, 0.7774], ["O", 0.0021, 0.9968, 0.6541], ["Al", 0.0092, 0.4022, 0.8366], ["O", 0.1583, 0.1447, 0.7689], ["O", 0.3374, 0.1372, 0.809], ["O", 0.5286, 0.6662, 0.7039], ["O", 0.6841, 0.6566, 0.9143], ["O", 0.2984, 0.4724, 0.9152], ["Mg", 0.6698, 0.7372, 0.8737], ["Al", 0.3223, 0.3292, 0.939], ["Mg", 0.3566, 0.8351, 0.743], ["O", 0.1637, 0.572, 0.8425], ["O", 0.5116, 0.5124, 0.6542], ["O", 0.6834, 0.3474, 0.6537], ["O", 0.504, 0.9902, 0.9653], ["Al", 0.8392, 0.4977, 0.6793], ["O", 0.853, 0.3966, 0.8513], ["Al", 0.5049, 0.2103, 0.8988], ["O", 0.3252, 0.666, 0.6535], ["Mg", 0.6587, 0.2104, 0.8373], ["Mg", 0.5502, 0.6482, 0.7969], ["O", 0.8502, 0.9311, 0.872], ["Mg", 0.0345, 0.9686, 0.8863], ["Mg", 0.5339, 0.9576, 0.8818], ["O", 0.4811, 0.4835, 0.9618], ["O", 0.3611, 0.889, 0.8541], ["O", 0.9967, 0.4979, 0.6523], ["Mg", 0.1649, 0.1765, 0.6809], ["O", 0.8204, 0.1624, 0.9627], ["O", 0.6758, 0.0015, 0.7001], ["Mg", 0.1478, 0.006, 0.9428], ["O", 0.0182, 0.2512, 0.8534], ["O", 0.6545, 0.6576, 0.7571], ["Al", 0.676, 0.8154, 0.7339], ["O", 0.9927, 0.185, 0.7006], ["Mg", 0.639, 0.4587, 0.9344], ["Al", 0.1749, 0.6722, 0.6781], ["Mg", 0.7678, 0.5193, 0.831], ["O", 0.9514, 0.6775, 0.82], ["O", 0.2436, 0.8585, 0.8028], ["O", 0.838, 0.656, 0.963], ["O", 0.8544, 0.3477, 0.6995], ["O", 0.3201, 0.817, 0.6996], ["O", 0.3483, 0.0328, 0.7537], ["Mg", 0.3321, 0.9962, 0.6789], ["O", 0.7409, 0.1939, 0.7615], ["Mg", 0.448, 0.499, 0.7386], ["O", 0.31, 0.1753, 0.9633]]}, "definitions": "The barrier for holes is the channel's valence edge less the insulator's, and that for electrons is the insulator's conduction edge less the channel's. By our own rule, the glass's valence edge passes over one filled level for every 20 anions, which in oxides usually puts it 0.2 to 0.7 eV under the highest, and with nitrogen can put it further. Its conduction edge passes over up to as many empty levels that are spread over fewer than ten atoms.", "run_times": ["r²SCAN and HSE06 on the channel's crystal (8 atoms): 8 s on 16 vCPUs (Intel Xeon).", "melt, quench and vibrations of the glass with PET-MAD, 6 runs (129 atoms): 3,215 to 3,412 s each on 4 vCPUs (AMD EPYC).", "r²SCAN relaxation of the glass in the DFT code, 6 runs (129 atoms): 93 to 545 s each on 16 vCPUs (AMD EPYC, Intel Xeon).", "levels of the glass in the DFT code, once with HSE06 and twice with dielectric-dependent PBE0, 6 runs (129 atoms): 276 to 616 s each on 16 vCPUs (AMD EPYC, Intel Xeon).", "melt and quench of the insulator on the channel with PET-MAD, 10 runs (296 atoms): 680 to 1,750 s each on 16 vCPUs (AMD EPYC, Intel Xeon).", "r²SCAN relaxation of the stack in the DFT code, 10 runs (392 atoms): 143 to 506 s each on 16 vCPUs (AMD EPYC, Intel Xeon)."]}